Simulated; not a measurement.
{"formula": "NaAlW2O8", "space_group": "C2/c", "property": "lattice thermal conductivity", "of": {"temperature_K": 300}, "method": {"name": "the phonons' Boltzmann equation with three-phonon, four-phonon and isotope scattering, and wave-like tunnelling between branches, on forces from r²SCAN", "program": "The DFT code, phono3py 4.13 and FourPhonon 1.3, with our own scripts for the force constants", "known_error": "In our test of r²SCAN near 300 K on 44 crystals that are bonded in three dimensions, it lay typically 13% above single crystals' measured values and 50% above polycrystals', and one in ten was off by a factor of 2."}, "notes": ["The crystal is taken as perfectly ordered, and any mixing of its elements on one kind of site, as in a solid solution, would usually lower the conductivity, and greatly if their masses differ widely.", "The conductivity is a mean over directions, for the perfect lattice as it is at 0 K, whether or not that survives to this temperature.", "The force constants were fitted to the forces in 70 randomly displaced supercells, with Born charges found by perturbation theory with r²SCAN.", "The strongest bonds set the cubic forces' share, which says little of a loosely held atom.", "The carriers' medians are weighted by the heat that each mode carries, and that of the free path needn't be the product of the other two. These medians follow whichever modes still carry the heat, so more scattering can raise them.", "The carriers' speed along a direction is only its part that way, and the figures that name no direction are of the mean.", "Branches are counted from the lowest at each wavevector.", "The phonons' mesh has 270 wavevectors, and a listed mode's share of the heat is that of all its equivalent wavevectors together. The modes nearest Γ also stand for the longer waves that the mesh misses, so their shares, and those of the lowest frequencies, depend on the mesh. The four-phonon rates are sampled at random, so the lifetime and share of a mode that is scattered mostly that way can be far off.", "Tunnelling between branches is in the conductivity, and is left out of the shares of the heat and of the medians.", "Wavevectors q are in the reciprocal axes of the conventional cell.", "The values leave out spin–orbit coupling.", "The remaining notes are on the crystal's structure and ground state.", "In a wide-gap oxide of Ti, V, Nb, Ta, Mo or W, the gap in r²SCAN is typically 0 to 15% below the measured edge of absorption, by our tests."], "caution": "Some of these results are doubtful; see the notes after them.", "structure": {"cell": {"a": 9.676, "b": 5.272, "c": 13.154, "beta": 90.87}, "sites": [["Na", "4e", 0, 0.0805, 0.25], ["Al", "4a", 0, 0, 0], ["W", "8f", 0.1735, 0.4658, 0.6218], ["O", "8f", 0.0724, 0.1789, 0.6136], ["O", "8f", 0.0918, 0.2975, 0.0468], ["O", "8f", 0.1531, 0.0819, 0.4209], ["O", "8f", 0.173, 0.4188, 0.2458]], "relaxed_in": "r²SCAN", "starting_structure": "a calculated one from the Materials Cloud three-dimensional crystals database, as copied in the data set Massive Atomic Diversity"}, "values": {"conductivity_W_per_m_K": 1.8, "conductivity_by_axis_W_per_m_K": {"a": 2.6, "b": 1.8, "c": 1.1}, "principal_conductivities_W_per_m_K": [1.1, 1.8, 2.7], "isotopically_pure_conductivity_W_per_m_K": 1.8, "conductivity_in_100_nm_grains_W_per_m_K": 1.6, "conductivity_by_axis_within_one_100_nm_grain_W_per_m_K": {"a": 2.3, "b": 1.6, "c": 0.99}, "frequency_below_which_heat_is_carried_in_100_nm_grains_cm-1": {"50%": 57, "90%": 316}, "percent_of_heat_by_the_lowest_three_branches_in_100_nm_grains": 41, "lattice_thermal_diffusivity_mm2_per_s": 0.85, "isochoric_heat_capacity_MJ_per_m3_K": 2.16, "heat_carriers": {"median_free_path_nm": 7.3, "median_speed_km_per_s": 2.0, "median_lifetime_ps": 3.2, "percent_of_heat_capacity_that_carries_half_the_heat": 1.9}, "heat_carriers_along_the_best_direction": {"median_speed_km_per_s": 1.8, "median_lifetime_ps": 3.4, "percent_of_heat_capacity_that_carries_half_the_heat": 1.0}, "heat_carriers_along_the_worst_direction": {"median_speed_km_per_s": 1.3, "median_lifetime_ps": 4.9, "percent_of_heat_capacity_that_carries_half_the_heat": 0.48}, "frequency_below_which_heat_is_carried_cm-1": {"50%": 50, "90%": 295}, "percent_of_heat_by_frequency_cm-1": {"0 to 50": 50, "50 to 100": 26, "100 to 150": 5, "150 to 200": 4, "200 to 250": 3, "250 to 300": 3, "300 to 350": 3, "350 to 400": 2, "over 400": 4}, "percent_of_heat_by_branch": {"1": 13, "2": 17, "3": 16, "4": 8, "5": 8, "6": 6, "7 to 72": 32}, "modes_that_carry_the_most_heat": [{"branch": 3, "at": "q = (1/5, 0, 0)", "equivalent_wavevectors": 2, "frequency_cm-1": 36, "speed_km_per_s": 4.9, "lifetime_ps": 18, "percent_of_heat": 4.6}, {"branch": 2, "at": "q = (1/5, 1/9, 0)", "equivalent_wavevectors": 4, "frequency_cm-1": 24, "speed_km_per_s": 2.7, "lifetime_ps": 16, "percent_of_heat": 2.3}, {"branch": 3, "at": "q = (0, 0, 1/3)", "equivalent_wavevectors": 2, "frequency_cm-1": 23, "speed_km_per_s": 3.0, "lifetime_ps": 15, "percent_of_heat": 2.2}, {"branch": 4, "at": "q = (1/5, 0, 1/3)", "equivalent_wavevectors": 2, "frequency_cm-1": 40, "speed_km_per_s": 4.4, "lifetime_ps": 9.0, "percent_of_heat": 2.0}, {"branch": 2, "at": "q = (0, 0, 1/3)", "equivalent_wavevectors": 2, "frequency_cm-1": 18, "speed_km_per_s": 2.4, "lifetime_ps": 21, "percent_of_heat": 1.8}, {"branch": 2, "at": "q = (0, 1/9, 0)", "equivalent_wavevectors": 2, "frequency_cm-1": 19, "speed_km_per_s": 2.5, "lifetime_ps": 23, "percent_of_heat": 1.7}, {"branch": 2, "at": "q = (1/5, 1/9, −1/3)", "equivalent_wavevectors": 4, "frequency_cm-1": 30, "speed_km_per_s": 2.5, "lifetime_ps": 12, "percent_of_heat": 1.5}, {"branch": 1, "at": "q = (1/5, 0, 0)", "equivalent_wavevectors": 2, "frequency_cm-1": 11, "speed_km_per_s": 3.0, "lifetime_ps": 14, "percent_of_heat": 1.4}], "heat_capacity_weighted_anharmonic_linewidth_percent_of_frequency": 4.0, "cubic_forces_at_classical_thermal_displacements_percent_of_harmonic": 14, "four_phonon_percent_of_heat_carrying_phonons_scattering": 23, "tunnelling_percent_of_conductivity": 25}, "ground_state": {"method": "r²SCAN", "program": "dft", "energy_above_hull_meV_per_atom": 20, "magnetic_order": "none"}, "notes_on_the_results": {"notes": ["The direction of the lowest principal value lies 8° from the normal to a and b.", "The conductivity would be 28% higher without four-phonon scattering, and 2% lower in the relaxation-time approximation.", "Our own correction for the longest sound waves, which phono3py's mesh samples poorly, gives 9% of the conductivity.", "The grains' walls are taken to scatter every phonon. The conductivity in grains includes 0.46 W/(m K) of tunnelling, which was calculated again with the walls' scattering added to the modes' widths. The values by axis within one grain include tunnelling.", "Tunnelling isn't calculated again for the mean values without four-phonon scattering and with one isotope of each element, but is held at 0.46 W/(m K).", "By the fitted force constants, the lowest optical mode at Γ is 35 cm⁻¹, moving the atoms mostly along a, with 72% of its kinetic energy on W and 22% on O; and the lowest mode of the waves that double the cell, at q = (0, 0, 1/2), is 24 cm⁻¹, moving the atoms mostly along a, with 70% of its kinetic energy on W and 23% on O. Under 40 cm⁻¹ the fit can be off by tens of cm⁻¹, and can hide a weak instability. A mode can be low because its atoms are heavy, so these shares needn't show which atom is held most loosely.", "A separate calculation of its harmonic spectrum, by frozen waves, found no imaginary mode at its own wavevectors.", "The remaining notes are on the crystal's structure and ground state.", "The crystal lies 20 meV per atom above another structure of this formula, one built by analogy with a form of NaGaW₂O₈, in space group P2/c."]}, "run_times": {"this_property": ["Drawing of randomly displaced supercells: 3 s on 4 vCPUs (AMD EPYC).", "r²SCAN single point, 68 runs: from 8 s (72 atoms, 4 k-points) to 31 s (120 atoms, 2×2×2 k-mesh) on 16 vCPUs, summing to 15 min.", "r²SCAN single point, 6 runs (72 atoms, 3 k-points): 20 to 21 s each on 4 vCPUs (AMD EPYC), summing to 2.0 min.", "r²SCAN DFPT permittivity and Born charges with their ground state (24 atoms, 30 k-points, further k-points of its own for the field's response): 18 s on 16 vCPUs (AMD EPYC).", "phono3py and FourPhonon, phonon Boltzmann transport with three-phonon scattering and randomly sampled four-phonon processes, after a fit of force constants to given forces (24 atoms, 270 three-phonon q-points): 10 min on 16 vCPUs (AMD EPYC).", "Together these used 7.0 vCPU-hours."]}}